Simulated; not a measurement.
{"material": "amorphous TiO₂ on monolayer MoTe₂", "family": "amorphous insulators on monolayer channels", "design": {"channel": "MoTe2", "host": "Ti", "guest": null, "share": 0.4, "nitrogen": 0}, "what": "one periodic stack of amorphous TiO₂ and monolayer MoTe₂, with two interfaces", "formula": "Mo12Ti47H8O98Te24", "method": "A stack is periodic, with one perfect trigonal prismatic sheet of 12 formula units between the two faces of a film of the insulator. The film was melted and quenched alone by the learned potential PET-MAD, with every mass set to 25 u, and four hydrogens on each face, which extra anions balance (two H₂O in an oxide). Restraints kept it within 21 Å, the anions apart, and each hydrogen on an anion near its face. That potential, with D3's dispersion, laid the sheet on the film and set the stack's height. Then r²SCAN+rVV10 relaxed its atoms for up to about eight steps at Γ, and r²SCAN at one other k-point lined up the sheet and the film's middle by the potentials at their atoms. The insulator's edges are medians over 6 cells of the glass alone, which PET-MAD quenched and r²SCAN relaxed. They are from PBE0 with 1/ε∞ of exact exchange, in one snapshot of PET-MAD's zero-point and 300 K vibrations. The sheet is cut from the 2H crystal, as r²SCAN+rVV10 relaxes that. Its edges are the free sheet's in HSE06, each moved as spin–orbit coupling moves r²SCAN's. The code is our DFT code, but for the crystal, the spin–orbit shifts and the glass's ε∞, which are VASP's.", "check_against_measurements": {"summary": "This method failed its check, against 20 barriers for holes by photoemission on MoS₂ and WS₂ of one or more layers. A change of insulator was 1.31 eV off (root mean square), where 0.5 was allowed and predicting no change gives 1.28. The values were 1.0 eV off, and the worst, one each of TiO₂ and ZnO, 2.5 eV. Three changes of channel on silica were 0.95 eV off, against 0.57. Six conduction edges by internal photoemission were from 0.4 eV too low to 1.4 eV too high. These figures are from before hydrogen was tethered to the anions in the melt. The channel's gap, which the barrier for electrons subtracts, is unchecked, as are the density, the permittivity and the bonds.", "properties": {}}, "caveats": ["The barriers rest on the dipoles of the film's faces, which the potential and the assumed amount of hydrogen set, and the standard errors leave that out. The potential feels no long-range field, and nothing keeps a film unpolarised. So a stack's barriers are for the film's middle, between faces whose own can differ by 2 eV. An insulator that is grown on a sheet may meet it quite differently, and its screening of the sheet's gap isn't included.", "A stack has a gap if r²SCAN gives it over 0.3 eV at its one k-point. The others are averaged in, and the mean is unsound if they are the majority.", "By our own rule, a cell is partly crystallised if its cations' strongest Bragg peak is over half a perfect crystal's. Glassy ones have 0.15 to 0.4 of it, and some lie between.", "The hybrid's gaps of these glasses can miss those of real films by about 2 eV either way. Silica's is 9.9 eV against a measured 8.9 (Afanas'ev and Stesmans, 2000).", "The quick quench leaves defects in some films, such as molecules of water, or silicon with under four anions."], "this_stack": {"electron_barrier_ev": -0.167, "hole_barrier_ev": 3.454, "r2scan_gap_at_one_k_point_ev": 0.435}, "mean_of_all_stacks": {"electron_barrier_ev": -0.216, "hole_barrier_ev": 3.503, "percent_with_a_gap": 81.25}, "partly_crystallised": false, "strongest_bragg_peak_of_the_cations": 0.237, "closest_pair_across_without_hydrogen": {"atoms": "Te–O", "angstrom": 3.13}, "hydrogens_on_no_anion": 0, "quench_ps": 14.1, "structure_from_learned_potential": {"lattice_angstrom": [[12.271, 0.0, 0.0], [-6.135, 10.627, 0.0], [0.0, 0.0, 24.206]], "sites_fractional": [["Mo", 0.1747, 0.6545, 0.0777], ["Te", 0.8379, 0.3192, 0.0038], ["Te", 0.8399, 0.3223, 0.1522], ["Mo", 0.3397, 0.9881, 0.0801], ["Te", 0.0074, 0.6546, 0.0043], ["Te", 0.0074, 0.6548, 0.1505], ["Mo", 0.173, 0.1553, 0.0801], ["Te", 0.8412, 0.8232, 0.0039], ["Te", 0.8402, 0.8207, 0.1523], ["Mo", 0.3411, 0.4873, 0.0774], ["Te", 0.0065, 0.153, 0.0046], ["Te", 0.0054, 0.1551, 0.1536], ["Mo", 0.5064, 0.8213, 0.0788], ["Te", 0.173, 0.4865, 0.0033], ["Te", 0.173, 0.4852, 0.15], ["Mo", 0.506, 0.3213, 0.079], ["Te", 0.1744, 0.9897, 0.0066], ["Te", 0.1714, 0.9873, 0.1542], ["Mo", 0.674, 0.6563, 0.0772], ["Te", 0.3388, 0.3189, 0.0043], ["Te", 0.3411, 0.3231, 0.1539], ["Mo", 0.8398, 0.9878, 0.0792], ["Te", 0.5066, 0.6557, 0.0036], ["Te", 0.5078, 0.6544, 0.1525], ["Mo", 0.6723, 0.1542, 0.0791], ["Te", 0.3406, 0.8234, 0.0046], ["Te", 0.3391, 0.8196, 0.1532], ["Mo", 0.8395, 0.4876, 0.0773], ["Te", 0.505, 0.1536, 0.0052], ["Te", 0.5068, 0.1559, 0.1539], ["Mo", 0.0066, 0.8223, 0.0783], ["Te", 0.6718, 0.487, 0.0038], ["Te", 0.6752, 0.4909, 0.1514], ["Mo", 0.0052, 0.3195, 0.0776], ["Te", 0.6732, 0.988, 0.0051], ["Te", 0.6726, 0.9874, 0.1537], ["O", 0.1252, 0.4204, 0.7116], ["O", 0.9712, 0.914, 0.3952], ["Ti", 0.7524, 0.0661, 0.6424], ["O", 0.2964, 0.6005, 0.517], ["Ti", 0.8951, 0.7591, 0.4289], ["Ti", 0.5001, 0.3153, 0.5578], ["O", 0.2063, 0.0172, 0.3398], ["O", 0.5115, 0.5869, 0.4903], ["O", 0.4775, 0.6285, 0.3726], ["Ti", 0.232, 0.825, 0.7628], ["O", 0.3013, 0.8321, 0.6892], ["O", 0.1065, 0.299, 0.874], ["O", 0.8697, 0.1659, 0.7102], ["Ti", 0.0735, 0.8716, 0.5482], ["Ti", 0.9787, 0.6164, 0.7709], ["O", 0.7429, 0.691, 0.5801], ["Ti", 0.5868, 0.2446, 0.6578], ["Ti", 0.5749, 0.7198, 0.306], ["O", 0.7402, 0.8807, 0.7675], ["Ti", 0.6406, 0.1308, 0.4162], ["O", 0.3043, 0.3446, 0.6949], ["O", 0.305, 0.5103, 0.6174], ["O", 0.2613, 0.9568, 0.8864], ["O", 0.4579, 0.4477, 0.5783], ["O", 0.9132, 0.4501, 0.7628], ["O", 0.4625, 0.0728, 0.6668], ["O", 0.0956, 0.555, 0.4701], ["Ti", 0.6859, 0.4151, 0.4388], ["O", 0.9838, 0.9476, 0.8024], ["Ti", 0.0996, 0.0243, 0.7362], ["O", 0.726, 0.8133, 0.2669], ["O", 0.59, 0.9765, 0.6073], ["O", 0.2007, 0.0101, 0.5123], ["O", 0.8681, 0.6735, 0.7863], ["Ti", 0.6548, 0.8178, 0.6998], ["O", 0.4331, 0.132, 0.5584], ["O", 0.4646, 0.7689, 0.2834], ["Ti", 0.2408, 0.7196, 0.508], ["Ti", 0.0028, 0.5476, 0.2912], ["O", 0.5029, 0.4131, 0.4081], ["O", 0.3794, 0.2635, 0.4972], ["O", 0.2862, 0.4422, 0.4287], ["O", 0.2606, 0.7829, 0.4408], ["O", 0.1375, 0.1838, 0.7766], ["O", 0.2237, 0.169, 0.5961], ["O", 0.2122, 0.9193, 0.6113], ["O", 0.1755, 0.9327, 0.7827], ["O", 0.972, 0.0493, 0.3188], ["O", 0.0448, 0.1009, 0.6854], ["Ti", 0.1314, 0.6612, 0.3965], ["O", 0.817, 0.7075, 0.3539], ["O", 0.1275, 0.694, 0.8098], ["Ti", 0.115, 0.9373, 0.8583], ["O", 0.1063, 0.0689, 0.8888], ["O", 0.9833, 0.9386, 0.5983], ["Ti", 0.4186, 0.5966, 0.5588], ["Ti", 0.943, 0.5595, 0.4879], ["Ti", 0.8914, 0.1619, 0.5178], ["O", 0.1663, 0.1608, 0.4283], ["O", 0.5545, 0.0449, 0.486], ["O", 0.8812, 0.5827, 0.2699], ["O", 0.8341, 0.4164, 0.4553], ["O", 0.7158, 0.4588, 0.3655], ["Ti", 0.3077, 0.3548, 0.62], ["Ti", 0.4043, 0.4176, 0.4643], ["Ti", 0.7407, 0.5626, 0.3094], ["O", 0.9556, 0.8303, 0.499], ["Ti", 0.8262, 0.3581, 0.5887], ["O", 0.8848, 0.1036, 0.8273], ["O", 0.1049, 0.3461, 0.3493], ["O", 0.1236, 0.2933, 0.6309], ["Ti", 0.6852, 0.6231, 0.5137], ["O", 0.7649, 0.9148, 0.6475], ["Ti", 0.5856, 0.736, 0.4229], ["Ti", 0.1403, 0.4168, 0.4956], ["O", 0.148, 0.606, 0.2498], ["O", 0.6798, 0.3368, 0.7146], ["O", 0.7355, 0.7201, 0.6981], ["Ti", 0.8148, 0.3071, 0.7219], ["Ti", 0.2869, 0.7005, 0.2971], ["O", 0.5267, 0.7576, 0.5651], ["O", 0.9733, 0.735, 0.6199], ["O", 0.9953, 0.7935, 0.8905], ["Ti", 0.1382, 0.7516, 0.6404], ["O", 0.9669, 0.8701, 0.7055], ["O", 0.8974, 0.5122, 0.559], ["Ti", 0.9461, 0.3287, 0.3549], ["O", 0.2463, 0.0745, 0.6986], ["O", 0.3739, 0.8706, 0.5376], ["O", 0.8014, 0.5961, 0.4728], ["O", 0.072, 0.7105, 0.7121], ["O", 0.4415, 0.2053, 0.3336], ["Ti", 0.858, 0.8754, 0.3169], ["O", 0.0045, 0.6925, 0.427], ["Ti", 0.2704, 0.4586, 0.3518], ["O", 0.0646, 0.4052, 0.5607], ["Ti", 0.0435, 0.113, 0.6061], ["O", 0.1641, 0.6268, 0.6213], ["O", 0.7235, 0.2078, 0.6486], ["O", 0.9356, 0.3997, 0.6518], ["Ti", 0.3912, 0.0174, 0.5016], ["O", 0.0343, 0.1239, 0.5276], ["Ti", 0.5744, 0.914, 0.5234], ["O", 0.6335, 0.9835, 0.7113], ["O", 0.8004, 0.2025, 0.3867], ["Ti", 0.4808, 0.9085, 0.6697], ["O", 0.8099, 0.2473, 0.5368], ["O", 0.3888, 0.9024, 0.7964], ["O", 0.9261, 0.3686, 0.2853], ["O", 0.7304, 0.7448, 0.4581], ["Ti", 0.0963, 0.06, 0.3655], ["Ti", 0.1411, 0.2834, 0.7112], ["O", 0.6058, 0.439, 0.5067], ["O", 0.3511, 0.8918, 0.3088], ["Ti", 0.1113, 0.4566, 0.6354], ["O", 0.9961, 0.496, 0.3684], ["Ti", 0.8542, 0.8071, 0.7624], ["O", 0.2453, 0.3508, 0.521], ["O", 0.3094, 0.542, 0.2783], ["O", 0.6075, 0.3871, 0.2715], ["O", 0.747, 0.0105, 0.5066], ["O", 0.3343, 0.3592, 0.3236], ["O", 0.2536, 0.6171, 0.3636], ["Ti", 0.1962, 0.1633, 0.5002], ["Ti", 0.7789, 0.0736, 0.7692], ["Ti", 0.3668, 0.0416, 0.3559], ["O", 0.003, 0.2822, 0.4653], ["O", 0.5387, 0.0552, 0.3627], ["O", 0.8937, 0.1314, 0.5983], ["O", 0.4492, 0.2717, 0.637], ["O", 0.5893, 0.564, 0.2992], ["O", 0.5278, 0.8238, 0.46], ["O", 0.3567, 0.0381, 0.4306], ["Ti", 0.8638, 0.7891, 0.6338], ["Ti", 0.4839, 0.37, 0.3317], ["O", 0.5999, 0.2499, 0.4352], ["O", 0.967, 0.8538, 0.2726], ["Ti", 0.046, 0.145, 0.8423], ["O", 0.1257, 0.7138, 0.3282], ["O", 0.6828, 0.831, 0.3642], ["O", 0.6588, 0.3375, 0.5914], ["O", 0.1089, 0.7388, 0.5363], ["O", 0.734, 0.1901, 0.78], ["Ti", 0.3207, 0.0843, 0.6343], ["O", 0.4891, 0.7654, 0.6809], ["H", 0.4404, 0.9193, 0.3065], ["H", 0.2509, 0.4862, 0.251], ["H", 0.9706, 0.7769, 0.2741], ["H", 0.6249, 0.3191, 0.276], ["H", 0.4486, 0.9897, 0.7892], ["H", 0.016, 0.7285, 0.8968], ["H", 0.0717, 0.3525, 0.8662], ["H", 0.3185, 0.9385, 0.8662]]}, "structure_after_r2scan": {"lattice_angstrom": [[12.271, 0.0, 0.0], [-6.135, 10.627, 0.0], [0.0, 0.0, 24.206]], "sites_fractional": [["Mo", 0.1703, 0.6245, 0.0738], ["Te", 0.8331, 0.2861, 0.997], ["Te", 0.8315, 0.2875, 0.1471], ["Mo", 0.3349, 0.9552, 0.0743], ["Te", 0.0023, 0.6234, 0.0001], ["Te", 0.998, 0.6187, 0.1454], ["Mo", 0.168, 0.1257, 0.0748], ["Te", 0.8342, 0.79, 0.9985], ["Te", 0.8323, 0.7871, 0.1492], ["Mo", 0.3359, 0.4542, 0.0733], ["Te", 0.9989, 0.1203, 0.0003], ["Te", 0.999, 0.1223, 0.1489], ["Mo", 0.4996, 0.7885, 0.0739], ["Te", 0.1679, 0.456, 0.0002], ["Te", 0.1671, 0.4537, 0.1464], ["Mo", 0.4979, 0.2879, 0.0728], ["Te", 0.1667, 0.9569, 0.0027], ["Te", 0.1667, 0.9558, 0.1486], ["Mo", 0.6689, 0.6245, 0.0727], ["Te", 0.3322, 0.2878, 0.9982], ["Te", 0.3356, 0.2902, 0.1491], ["Mo", 0.8333, 0.9533, 0.0745], ["Te", 0.5007, 0.6226, 0.999], ["Te", 0.5022, 0.6224, 0.1478], ["Mo", 0.6671, 0.1227, 0.0726], ["Te", 0.335, 0.7901, 0.9992], ["Te", 0.3352, 0.7898, 0.1486], ["Mo", 0.8328, 0.4517, 0.0712], ["Te", 0.4989, 0.1211, 0.9988], ["Te", 0.5016, 0.1238, 0.1479], ["Mo", 0.9972, 0.7886, 0.0742], ["Te", 0.6656, 0.455, 0.9983], ["Te", 0.6687, 0.4557, 0.1452], ["Mo", 0.9974, 0.287, 0.0732], ["Te", 0.6673, 0.9541, 0.9997], ["Te", 0.6665, 0.9563, 0.148], ["O", 0.1284, 0.4356, 0.7123], ["O", 0.9716, 0.9242, 0.4018], ["Ti", 0.7362, 0.0588, 0.6394], ["O", 0.2908, 0.6094, 0.5199], ["Ti", 0.8893, 0.7624, 0.4292], ["Ti", 0.4986, 0.3254, 0.5624], ["O", 0.2072, 0.0294, 0.3459], ["O", 0.4999, 0.5803, 0.4922], ["O", 0.4736, 0.6363, 0.3739], ["Ti", 0.2338, 0.8273, 0.7554], ["O", 0.2999, 0.8309, 0.681], ["O", 0.1267, 0.3065, 0.8762], ["O", 0.911, 0.1991, 0.7221], ["Ti", 0.0686, 0.8812, 0.5498], ["Ti", 0.9899, 0.6219, 0.7714], ["O", 0.7406, 0.6948, 0.5809], ["Ti", 0.5931, 0.2515, 0.663], ["Ti", 0.576, 0.7353, 0.3068], ["O", 0.761, 0.895, 0.7682], ["Ti", 0.6466, 0.1474, 0.415], ["O", 0.2934, 0.3457, 0.7018], ["O", 0.3006, 0.5141, 0.6211], ["O", 0.2803, 0.9463, 0.8808], ["O", 0.457, 0.4531, 0.5858], ["O", 0.9233, 0.4558, 0.7659], ["O", 0.4655, 0.0795, 0.6701], ["O", 0.0892, 0.56, 0.4698], ["Ti", 0.6687, 0.4177, 0.4388], ["O", 0.9962, 0.9473, 0.8039], ["Ti", 0.1053, 0.0336, 0.7378], ["O", 0.7293, 0.8325, 0.2708], ["O", 0.5777, 0.9723, 0.6117], ["O", 0.1887, 0.0211, 0.5135], ["O", 0.8781, 0.6758, 0.785], ["Ti", 0.6655, 0.8284, 0.7034], ["O", 0.4336, 0.1427, 0.5598], ["O", 0.469, 0.7884, 0.2861], ["Ti", 0.2382, 0.7277, 0.5068], ["Ti", 0.0038, 0.5664, 0.2853], ["O", 0.5034, 0.4209, 0.4133], ["O", 0.3803, 0.2822, 0.501], ["O", 0.2674, 0.4569, 0.4277], ["O", 0.2536, 0.7861, 0.4391], ["O", 0.1344, 0.1871, 0.7778], ["O", 0.2273, 0.1834, 0.5983], ["O", 0.2096, 0.9304, 0.6131], ["O", 0.1888, 0.9381, 0.779], ["O", 0.9751, 0.0651, 0.3265], ["O", 0.0451, 0.1032, 0.6867], ["Ti", 0.1266, 0.6684, 0.3932], ["O", 0.8126, 0.7175, 0.3565], ["O", 0.1466, 0.7024, 0.8051], ["Ti", 0.1355, 0.9384, 0.8573], ["O", 0.138, 0.077, 0.8846], ["O", 0.9808, 0.9459, 0.5988], ["Ti", 0.408, 0.5928, 0.5603], ["Ti", 0.9294, 0.5543, 0.4832], ["Ti", 0.8896, 0.1661, 0.5239], ["O", 0.1761, 0.1848, 0.4311], ["O", 0.5712, 0.0569, 0.4865], ["O", 0.8797, 0.6044, 0.2706], ["O", 0.8207, 0.4139, 0.4516], ["O", 0.6996, 0.4633, 0.3648], ["Ti", 0.3061, 0.3592, 0.6289], ["Ti", 0.3823, 0.4232, 0.4602], ["Ti", 0.7359, 0.5749, 0.309], ["O", 0.948, 0.8232, 0.5016], ["Ti", 0.8289, 0.367, 0.591], ["O", 0.8967, 0.1051, 0.8344], ["O", 0.1022, 0.36, 0.3416], ["O", 0.1211, 0.2999, 0.6348], ["Ti", 0.6789, 0.6239, 0.5155], ["O", 0.7641, 0.9113, 0.645], ["Ti", 0.5833, 0.7426, 0.4234], ["Ti", 0.1301, 0.4233, 0.4945], ["O", 0.1539, 0.6221, 0.2485], ["O", 0.687, 0.3423, 0.7192], ["O", 0.7414, 0.726, 0.7], ["Ti", 0.8233, 0.3119, 0.726], ["Ti", 0.2895, 0.7175, 0.295], ["O", 0.5222, 0.7538, 0.5677], ["O", 0.9701, 0.7415, 0.6197], ["O", 0.0098, 0.7926, 0.8843], ["Ti", 0.1324, 0.7564, 0.6338], ["O", 0.9733, 0.8779, 0.7059], ["O", 0.8955, 0.5157, 0.5561], ["Ti", 0.9431, 0.3416, 0.3436], ["O", 0.2525, 0.0885, 0.7001], ["O", 0.3806, 0.8819, 0.5339], ["O", 0.7919, 0.5968, 0.4698], ["O", 0.0768, 0.7169, 0.7105], ["O", 0.4431, 0.2161, 0.3374], ["Ti", 0.8593, 0.8906, 0.321], ["O", 0.9969, 0.6939, 0.426], ["Ti", 0.2675, 0.4726, 0.3485], ["O", 0.0574, 0.4061, 0.5618], ["Ti", 0.0431, 0.1208, 0.6091], ["O", 0.1595, 0.6289, 0.6197], ["O", 0.7285, 0.2081, 0.6549], ["O", 0.935, 0.4073, 0.6536], ["Ti", 0.4144, 0.0352, 0.5013], ["O", 0.0374, 0.1377, 0.5309], ["Ti", 0.5696, 0.9109, 0.5274], ["O", 0.6622, 0.9978, 0.711], ["O", 0.8004, 0.2205, 0.3796], ["Ti", 0.4742, 0.9107, 0.6847], ["O", 0.8036, 0.2477, 0.5411], ["O", 0.4185, 0.9126, 0.7687], ["O", 0.923, 0.3887, 0.2762], ["O", 0.7223, 0.7458, 0.4605], ["Ti", 0.0964, 0.0712, 0.3726], ["Ti", 0.1227, 0.2873, 0.7151], ["O", 0.6135, 0.4433, 0.5135], ["O", 0.351, 0.9068, 0.3091], ["Ti", 0.1119, 0.4639, 0.6358], ["O", 0.9933, 0.506, 0.3623], ["Ti", 0.8661, 0.8125, 0.7641], ["O", 0.248, 0.3715, 0.5201], ["O", 0.3173, 0.5596, 0.2774], ["O", 0.6002, 0.4019, 0.271], ["O", 0.745, 0.0089, 0.5182], ["O", 0.3386, 0.3747, 0.3299], ["O", 0.2516, 0.6298, 0.3607], ["Ti", 0.1998, 0.1754, 0.5044], ["Ti", 0.805, 0.0877, 0.7726], ["Ti", 0.3658, 0.0507, 0.3585], ["O", 0.9939, 0.2833, 0.4683], ["O", 0.5389, 0.0639, 0.3649], ["O", 0.8956, 0.1385, 0.6037], ["O", 0.4527, 0.2769, 0.6419], ["O", 0.5896, 0.5814, 0.3007], ["O", 0.5248, 0.8267, 0.4631], ["O", 0.3548, 0.0401, 0.434], ["Ti", 0.8582, 0.7962, 0.6352], ["Ti", 0.4876, 0.3803, 0.3352], ["O", 0.5875, 0.2511, 0.4376], ["O", 0.9693, 0.8694, 0.2792], ["Ti", 0.0608, 0.151, 0.8475], ["O", 0.124, 0.7289, 0.3268], ["O", 0.6826, 0.8432, 0.368], ["O", 0.662, 0.343, 0.5974], ["O", 0.1191, 0.7549, 0.5424], ["O", 0.7421, 0.1911, 0.7816], ["Ti", 0.3275, 0.0922, 0.6369], ["O", 0.4953, 0.7757, 0.692], ["H", 0.4402, 0.9353, 0.3048], ["H", 0.2703, 0.5097, 0.2457], ["H", 0.9638, 0.7885, 0.2734], ["H", 0.6186, 0.3341, 0.269], ["H", 0.4602, 0.9941, 0.7867], ["H", 0.0216, 0.7375, 0.9094], ["H", 0.0886, 0.3579, 0.8811], ["H", 0.3153, 0.8928, 0.8737]]}, "definitions": "The barrier for holes is the channel's valence edge less the insulator's, and that for electrons is the insulator's conduction edge less the channel's. By our own rule, the glass's valence edge passes over one filled level for every 20 anions, which in oxides usually puts it 0.2 to 0.7 eV under the highest, and with nitrogen can put it further. Its conduction edge passes over up to as many empty levels that are spread over fewer than ten atoms.", "run_times": ["r²SCAN and HSE06 on the channel in our DFT code, 2 runs (3 to 12 atoms): 17 to 235 s each on 16 vCPUs (AMD EPYC, Intel Xeon).", "melt, quench and vibrations of the glass with PET-MAD, 6 runs (105 atoms): 1,273 to 3,228 s each on 4 vCPUs (AMD EPYC, Intel Xeon).", "r²SCAN relaxation of the glass in our DFT code, 6 runs (105 atoms): 143 to 1,404 s each on 16 vCPUs (AMD EPYC, Intel Xeon).", "levels of the glass in our DFT code, once with HSE06 and twice with dielectric-dependent PBE0, 6 runs (105 atoms): 282 to 732 s each on 16 vCPUs (AMD EPYC).", "melt and quench of the film with PET-MAD, 16 runs (153 atoms): 1,891 to 3,538 s each on 4 vCPUs (AMD EPYC).", "relaxation of the sheet on the film with PET-MAD and D3, 16 runs (189 atoms): 398 to 730 s each on 4 vCPUs (AMD EPYC, Intel Xeon).", "r²SCAN+rVV10 relaxation of the stack in our DFT code, 16 runs (189 atoms): 118 to 312 s each on 16 vCPUs (AMD EPYC, Intel Xeon)."]}